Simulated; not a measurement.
{"formula": "LaAuZn", "space_group": "P6_3/mmc", "property": "optical response and colour of a metal", "method": {"name": "r²SCAN", "program": "dft", "known_error": "In our tests on 21 metals, its reflectance near 633 nm missed the measured one by 4 percentage points in the median, but by 19 to 28 in copper, TiN and AuAl₂, and in an earlier test by 38 in VN."}, "notes": ["The spectrum is that of independent particles, without local fields or spin–orbit coupling. The free electrons' damping isn't calculated, but taken as 0.1 eV. The transitions between bands are smeared by 0.1 eV, and their lifetimes, which would smooth peaks and dips, are left out.", "A reflectance is a flat surface's at normal incidence, and the colour is that of its mirror reflection in daylight. They and ε are means over polarisations. The film is free-standing and has that mean ε, and the sunlight is AM1.5G. The sphere is far smaller than the wavelength, and a value for a range is a mean over photon energy.", "r²SCAN puts the filled d bands of Au too high, so any transitions from them begin too low, in a true metal by some tenths of an eV. r²SCAN misplaces the f levels of La, so the transitions from or to them are unreliable.", "The lowest plasmon is taken as the first energy at which ε₁ rises through zero with an ε₂ under 2, or under 5 if that zero is sharp. The strongest peak of energy loss can lie far higher. Over 8 eV ε₁ often grazes zero, so the plasmon can be many eV wide, and another zero could have counted. Its energy hasn't been tested against measurement."], "values": {"unscreened_plasma_energy_of_free_electrons_eV": 4.3, "least_unscreened_plasma_energy_over_polarisations_eV": 4.23, "polarisation_of_plasmon_and_onset": "none, as they are those of the mean ε", "lowest_plasmon_eV": 12.34, "interband_onset_eV": null, "reflectance_percent": {"450 nm": 48, "550 nm": 62, "633 nm": 69, "650 nm": 71}, "permittivity_at_633_nm": {"ε1": -11, "ε2": 11}, "interband_ε2": {"0.5 eV": 69, "0.75 eV": 61, "1 eV": 41, "1.25 eV": 31, "1.5 eV": 20, "2 eV": 10, "3 eV": 7.3, "5 eV": 8.2}, "plasmonic_quality_−ε1/ε2_at_633_nm": 1.0, "colour_CIELAB": {"L*": 83, "a*": 1, "b*": 12, "C*": 12}, "sunlight_absorbed_by_an_opaque_piece_percent": 33, "daylight_through_a_10_nm_film_percent": 39, "width_of_hyperbolic_range_eV": 0.0, "absorption_of_a_small_sphere_in_water_um2_per_um3": {"400 to 700 nm": 30, "700 to 1350 nm": 4.3}, "mean_interband_ε2_from_800_to_2500_nm": 43}, "structure": {"cell": {"a": 4.625, "c": 7.532}, "sites": [["La", "2a", 0, 0, 0], ["Au", "2c", "1/3", "2/3", 0.25], ["Zn", "2d", "1/3", "2/3", 0.75]], "relaxed_in": "r²SCAN", "starting_structure": "a calculated one from the Alexandria database"}, "ground_state": {"method": "r²SCAN", "program": "dft", "energy_above_hull_meV_per_atom": 0, "magnetic_order": "none"}, "notes_on_the_results": {"notes": ["The free electrons' plasma energy is 4.30 eV (4.3 across c and 4.2 along c). The mean ε₁ first rises through zero at 3.80 eV, but with an ε₂ of 4.4 that is too damped to count as a plasmon. With such a loss a zero counts only if its width is under a fifth of its energy, and this one's width is 1.66 eV. The lowest zero that is sharp, or has little loss, is the plasmon at 12.34 eV.", "Up to 8 eV, the mean ε₂ of the transitions between bands has a local peak of 8.4 at 5.0 eV. It is already over 1 at 0.3 eV, the lowest energy that is looked at, so no onset is given. A clear window, in which it stays under 1 just above the plasmon, is looked for only where the plasmon lies under 5 eV.", "Between 0.5 and 5 eV, a small sphere of it in water absorbs with its most prominent peak at 3.35 eV, where its cross-section for each volume is 58 μm² per μm³ and ε is −1.4 + 4.4i for the polarisation that absorbs most. The sphere's plasmon needs ε₁ near −3.5 and a small ε₂.", "From 3.61 eV to 4.13 eV, ε₁ is negative for one polarisation and positive for another, and that is the widest of several such stretches. But to count as hyperbolic it has to be larger in size than ε₂ in both, and no such range is 0.05 eV wide. Within that stretch it comes nearest at 3.88 eV, where ε is 1.6 + 4.1i across c and −1.8 + 4.6i along c."]}, "run_times": {"this_property": ["r²SCAN single point with independent-particle optics (6 atoms, 600 k-points, 107 bands, k·p interpolation between the k-points): 2.0 min on 4 vCPUs (Intel Xeon)."]}}